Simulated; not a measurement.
{"material": "In₀.₃₁₂₅Al₀.₆₈₇₅N/In₀.₁₈₇₅Al₀.₈₁₂₅N on GaN(0001)", "family": "junctions of wurtzite nitrides and oxides", "design": {"substrate": "GaN", "face": "0001", "first": "In0.3125Al0.6875N", "second": "In0.1875Al0.8125N"}, "junction": "In₀.₃₁₂₅Al₀.₆₈₇₅N/In₀.₁₈₇₅Al₀.₈₁₂₅N on GaN(0001)", "substrate": "GaN", "face": "0001", "method": "VASP 6.6.1, with our DFT code for larger cells. Each layer is strained to the substrate's lattice and relaxed in r²SCAN+rVV10. Its band edges are HSE06's, plus the shift that spin–orbit coupling gives the valence edge in r²SCAN. A superlattice of the two, relaxed in r²SCAN, lines them up. An alloy's conduction edge is the centre of its lowest unfolded valley. For both layers, our DFT code then relaxed the small cell and several random ones of 256 atoms in r²SCAN+rVV10, under the same strain, and calculated their levels in HSE06. The random cells' mean edges take the place of the small cell's. They are lined up with that cell by the mean potential at their atoms. The two programs' energies are matched at the small cell's highest filled and lowest empty levels, and our DFT code's unfolded weights are scaled to match VASP's in the small cell. The superlattice, the spin–orbit shift and the structures that are shown are the small cell's.", "check_against_measurements": {"summary": "Against ten measured wurtzite junctions, all with GaN or ZnO as one side, changes in the barrier for holes were worse than predicting none. That comes from ScAlN on GaN, which missed a second-hand value (Jin et al., 2020, as quoted by Lonergan et al., 2026) by 0.79 eV. Our DFT code gives the same barrier within 0.01, and the cause is unchecked. Scandium was left out of these rules after that was seen. The other nine missed by 0.07 on average, where their measured barriers average only 0.11 and none is over 0.25, so they miss the bar too. Of four barriers for electrons, two came out at about half the measured value, and one at over twice it. Larger barriers are unchecked, and the gaps weren't scored.", "properties": {"barrier for electrons": {"bar": "missed, with only four measured junctions against the six needed, which were 0.18 eV off on barriers that average 0.33", "least_change_taken_as_resolved": "0.35 eV"}, "barrier for holes": {"bar": "missed, with an error in a change of 0.25 eV, or 0.09 without one junction with scandium, where predicting no change has 0.17 and the bar is half of that", "least_change_taken_as_resolved": "0.35 eV"}}, "failed": {"barrier for holes, counting one junction with scandium, which was then left out of the family": "an error in a change of 0.25 eV, against a bar of 0.09 and 0.17 for predicting no change"}}, "limits": "The atoms are at rest and the interfaces abrupt. Each layer is taken as coherent and uniform, whether or not it could be grown so. This method's gaps are mostly too small, by up to about 0.3 eV in cubic III–V compounds, 0.5 in cubic II–VI ones and 0.9 in ZnO, so it can close a narrow gap that is really open. On this polar face the layers' polarisation gives them fields. The barriers are the steps at the interfaces, without those. In both layers, the small cell lines indium up in a chain, which tends to lift and split its top valence levels. That is why the edges are from larger cells. The splitting and the structures that are shown, the superlattice's too, have the chain, and aren't the random alloy's. The random cells' standard errors are only from the scatter between them, and their edges aren't known to have converged with their size. In both layers, the highest level of some random cells is a tail state with little of Γ's weight, and their band itself lies lower. The line-up is the mean over two cuts of the alloy's cell, of which the first is shown. The check against measurements was made without the larger cells, so it doesn't test that step.", "definition": "A barrier is the step in energy that a carrier meets in passing from the first layer into the second, as the mean of the superlattice's two interfaces. For electrons it is the second layer's conduction edge less the first's, and for holes the first layer's valence edge less the second's.", "barriers_eV": {"HSE06": {"electrons": 0.538, "holes": 0.165}, "HSE06 with spin–orbit coupling": {"electrons": 0.538, "holes": 0.166}}, "alignment_as_calculated": "of type I, with both carriers in the first layer, though its smaller barrier is near enough to zero for the method's error to change the type", "fields_along_0001_in_the_superlattices_layers_MV_per_cm": [-2.0, 4.4], "first_layer": {"material": "In0.3125Al0.6875N", "cell": "one special quasirandom structure of 32 atoms, and 12 random cells of 256 for its edges", "unstrained_a_by_Vegards_law_A": 3.24, "mean_strain_in_plane_percent": -1.79, "strain_along_growth_axis_percent": 1.56, "mean_tensile_stress_in_plane_GPa": -6.6, "mean_bond_lengths_A": {"Al–N": 1.904, "In–N": 2.098}, "band_gap_eV": {"HSE06": 3.202, "HSE06 with spin–orbit coupling": 3.204}, "standard_errors_of_the_random_cells_mean_eV": {"valence_edge": 0.03, "conduction_edge": 0.014, "gap": 0.041}, "small_cells_HSE06_valleys_above_its_own_conduction_edge_eV": {"Γ": [0.0], "U": [1.99, 1.97, 1.98], "K": [2.48], "M": [2.93, 2.83, 2.87]}, "small_cells_r2SCAN_splitting_of_top_two_valence_bands_by_strain_and_its_low_symmetry_eV": 0.048, "small_cells_own_highest_level_above_the_valence_edge_eV": 0.285, "structure_before_relaxing": {"cell_A": [[6.364, 0.0, 0.0], [-3.182, 5.511, 0.0], [0.0, 0.0, 10.517]], "symbols": ["In", "N", "Al", "N", "In", "N", "Al", "N", "In", "N", "Al", "N", "Al", "N", "Al", "N", "Al", "N", "In", "N", "Al", "N", "Al", "N", "In", "N", "Al", "N", "Al", "N", "Al", "N"], "positions_A": [[0.0, 1.837, 1.315], [0.0, 1.837, 3.287], [1.591, 0.919, 3.944], [1.591, 0.919, 0.657], [0.0, 1.837, 6.573], [0.0, 1.837, 8.545], [1.591, 0.919, 9.203], [1.591, 0.919, 5.916], [-1.591, 4.593, 1.315], [-1.591, 4.593, 3.287], [0.0, 3.674, 3.944], [0.0, 3.674, 0.657], [-1.591, 4.593, 6.573], [-1.591, 4.593, 8.545], [0.0, 3.674, 9.203], [0.0, 3.674, 5.916], [3.182, 1.837, 1.315], [3.182, 1.837, 3.287], [4.773, 0.919, 3.944], [4.773, 0.919, 0.657], [3.182, 1.837, 6.573], [3.182, 1.837, 8.545], [4.773, 0.919, 9.203], [4.773, 0.919, 5.916], [1.591, 4.593, 1.315], [1.591, 4.593, 3.287], [3.182, 3.674, 3.944], [3.182, 3.674, 0.657], [1.591, 4.593, 6.573], [1.591, 4.593, 8.545], [3.182, 3.674, 9.203], [3.182, 3.674, 5.916]]}, "structure_after_relaxing": {"cell_A": [[6.364, 0.0, 0.0], [-3.182, 5.511, 0.0], [0.0, 0.0, 10.566]], "symbols": ["In", "N", "Al", "N", "In", "N", "Al", "N", "In", "N", "Al", "N", "Al", "N", "Al", "N", "Al", "N", "In", "N", "Al", "N", "Al", "N", "In", "N", "Al", "N", "Al", "N", "Al", "N"], "positions_A": [[0.009, 1.85, 1.301], [0.125, 1.922, 3.47], [1.629, 0.939, 4.003], [1.72, 0.966, 0.509], [0.05, 1.833, 6.659], [-0.001, 1.821, 8.774], [1.614, 0.907, 9.206], [1.754, 0.856, 5.891], [-1.614, 4.586, 1.371], [-1.599, 4.587, 3.526], [0.012, 3.693, 4.078], [-0.025, 3.708, 0.419], [-1.575, 4.604, 6.581], [-1.602, 4.602, 8.51], [-0.013, 3.692, 9.158], [0.016, 3.816, 5.956], [3.161, 1.853, 1.224], [3.048, 1.931, 3.179], [4.719, 0.939, 4.03], [4.633, 0.986, 0.528], [3.177, 1.831, 6.654], [3.162, 1.834, 8.541], [4.733, 0.914, 9.197], [4.655, 0.846, 6.135], [1.605, 4.571, 1.31], [1.595, 4.445, 3.44], [3.168, 3.646, 4.045], [3.195, 3.531, 0.451], [1.594, 4.579, 6.652], [1.594, 4.582, 8.562], [3.185, 3.658, 9.139], [3.186, 3.655, 5.988]]}}, "second_layer": {"material": "In0.1875Al0.8125N", "cell": "one special quasirandom structure of 32 atoms, and 12 random cells of 256 for its edges", "unstrained_a_by_Vegards_law_A": 3.184, "mean_strain_in_plane_percent": -0.06, "strain_along_growth_axis_percent": 0.4, "mean_tensile_stress_in_plane_GPa": 0.3, "mean_bond_lengths_A": {"Al–N": 1.908, "In–N": 2.101}, "band_gap_eV": {"HSE06": 3.904, "HSE06 with spin–orbit coupling": 3.908}, "standard_errors_of_the_random_cells_mean_eV": {"valence_edge": 0.02, "conduction_edge": 0.005, "gap": 0.024}, "small_cells_HSE06_valleys_above_its_own_conduction_edge_eV": {"Γ": [0.0], "U": [1.66, 1.71, 1.66], "K": [2.11], "M": [2.46, 2.54, 2.46]}, "small_cells_r2SCAN_splitting_of_top_two_valence_bands_by_strain_and_its_low_symmetry_eV": 0.318, "small_cells_own_highest_level_above_the_valence_edge_eV": 0.244, "structure_before_relaxing": {"cell_A": [[6.364, 0.0, 0.0], [-3.182, 5.511, 0.0], [0.0, 0.0, 10.224]], "symbols": ["In", "N", "Al", "N", "Al", "N", "Al", "N", "Al", "N", "Al", "N", "Al", "N", "Al", "N", "In", "N", "Al", "N", "Al", "N", "Al", "N", "Al", "N", "In", "N", "Al", "N", "Al", "N"], "positions_A": [[0.0, 1.837, 1.278], [0.0, 1.837, 3.195], [1.591, 0.919, 3.834], [1.591, 0.919, 0.639], [0.0, 1.837, 6.39], [0.0, 1.837, 8.307], [1.591, 0.919, 8.946], [1.591, 0.919, 5.751], [-1.591, 4.593, 1.278], [-1.591, 4.593, 3.195], [0.0, 3.674, 3.834], [0.0, 3.674, 0.639], [-1.591, 4.593, 6.39], [-1.591, 4.593, 8.307], [0.0, 3.674, 8.946], [0.0, 3.674, 5.751], [3.182, 1.837, 1.278], [3.182, 1.837, 3.195], [4.773, 0.919, 3.834], [4.773, 0.919, 0.639], [3.182, 1.837, 6.39], [3.182, 1.837, 8.307], [4.773, 0.919, 8.946], [4.773, 0.919, 5.751], [1.591, 4.593, 1.278], [1.591, 4.593, 3.195], [3.182, 3.674, 3.834], [3.182, 3.674, 0.639], [1.591, 4.593, 6.39], [1.591, 4.593, 8.307], [3.182, 3.674, 8.946], [3.182, 3.674, 5.751]]}, "structure_after_relaxing": {"cell_A": [[6.364, 0.0, 0.0], [-3.182, 5.511, 0.0], [0.0, 0.0, 10.261]], "symbols": ["In", "N", "Al", "N", "Al", "N", "Al", "N", "Al", "N", "Al", "N", "Al", "N", "Al", "N", "In", "N", "Al", "N", "Al", "N", "Al", "N", "Al", "N", "In", "N", "Al", "N", "Al", "N"], "positions_A": [[-0.0, 1.834, 1.306], [-0.0, 1.836, 3.461], [1.603, 0.891, 3.937], [1.574, 0.777, 0.466], [-0.0, 1.843, 6.389], [-0.0, 1.852, 8.305], [1.583, 0.904, 8.876], [1.594, 0.895, 5.847], [-1.572, 4.61, 1.198], [-1.461, 4.681, 3.131], [0.0, 3.717, 3.866], [0.0, 3.8, 0.558], [-1.576, 4.587, 6.458], [-1.58, 4.581, 8.331], [0.0, 3.685, 8.922], [-0.0, 3.694, 5.791], [3.182, 1.816, 1.251], [3.182, 1.692, 3.383], [4.761, 0.891, 3.937], [4.79, 0.777, 0.466], [3.182, 1.82, 6.452], [3.182, 1.837, 8.354], [4.781, 0.904, 8.876], [4.77, 0.895, 5.847], [1.572, 4.61, 1.198], [1.461, 4.681, 3.131], [3.182, 3.719, 3.877], [3.182, 3.816, 0.589], [1.576, 4.587, 6.458], [1.58, 4.581, 8.331], [3.182, 3.694, 8.915], [3.182, 3.674, 6.004]]}}, "superlattice_before_relaxing": {"cell_A": [[6.364, 0.0, 0.0], [-3.182, 5.511, 0.0], [0.0, 0.0, 31.24]], "symbols": ["In", "N", "Al", "N", "In", "N", "Al", "N", "In", "N", "Al", "N", "Al", "N", "Al", "N", "Al", "N", "In", "N", "Al", "N", "Al", "N", "In", "N", "Al", "N", "Al", "N", "Al", "N", "In", "N", "Al", "N", "In", "N", "Al", "N", "Al", "N", "In", "N", "In", "N", "Al", "N", "In", "N", "Al", "N", "Al", "N", "Al", "N", "Al", "N", "Al", "N", "Al", "N", "Al", "N", "In", "N", "Al", "N", "Al", "N", "Al", "N", "Al", "N", "In", "N", "Al", "N", "Al", "N", "In", "N", "Al", "N", "Al", "N", "Al", "N", "In", "N", "Al", "N", "Al", "N", "In", "N"], "positions_A": [[0.009, 1.85, 1.301], [0.125, 1.922, 3.47], [1.629, 0.939, 4.003], [1.72, 0.966, 0.509], [0.05, 1.833, 6.659], [-0.001, 1.821, 8.774], [1.614, 0.907, 9.206], [1.754, 0.856, 5.891], [-1.614, 4.586, 1.371], [-1.599, 4.587, 3.526], [0.012, 3.693, 4.078], [-0.025, 3.708, 0.419], [-1.575, 4.604, 6.581], [-1.602, 4.602, 8.51], [-0.013, 3.692, 9.158], [0.016, 3.816, 5.956], [3.161, 1.853, 1.224], [3.048, 1.931, 3.179], [4.719, 0.939, 4.03], [4.633, 0.986, 0.528], [3.177, 1.831, 6.654], [3.162, 1.834, 8.541], [4.733, 0.914, 9.197], [4.655, 0.846, 6.135], [1.605, 4.571, 1.31], [1.595, 4.445, 3.44], [3.168, 3.646, 4.045], [3.195, 3.531, 0.451], [1.594, 4.579, 6.652], [1.594, 4.582, 8.562], [3.185, 3.658, 9.139], [3.186, 3.655, 5.988], [0.009, 1.85, 11.867], [0.125, 1.922, 14.036], [1.629, 0.939, 14.569], [1.72, 0.966, 11.075], [-1.614, 4.586, 11.937], [-1.599, 4.587, 14.092], [0.012, 3.693, 14.644], [-0.025, 3.708, 10.985], [3.161, 1.853, 11.79], [3.048, 1.931, 13.745], [4.719, 0.939, 14.596], [4.633, 0.986, 11.094], [1.605, 4.571, 11.876], [1.595, 4.445, 14.006], [3.168, 3.646, 14.611], [3.195, 3.531, 11.017], [-0.0, 1.834, 17.155], [-0.0, 1.836, 19.31], [1.603, 0.891, 19.785], [1.574, 0.777, 16.315], [0.0, 1.843, 22.237], [-0.0, 1.852, 24.154], [1.583, 0.904, 24.725], [1.594, 0.895, 21.695], [-1.572, 4.61, 17.047], [-1.461, 4.681, 18.98], [-0.0, 3.717, 19.715], [0.0, 3.8, 16.406], [-1.576, 4.587, 22.306], [-1.58, 4.581, 24.18], [0.0, 3.685, 24.771], [0.0, 3.694, 21.64], [3.182, 1.816, 17.1], [3.182, 1.692, 19.232], [4.761, 0.891, 19.785], [4.79, 0.777, 16.315], [3.182, 1.82, 22.301], [3.182, 1.837, 24.203], [4.781, 0.904, 24.725], [4.77, 0.895, 21.695], [1.572, 4.61, 17.047], [1.461, 4.681, 18.98], [3.182, 3.719, 19.726], [3.182, 3.816, 16.438], [1.576, 4.587, 22.306], [1.58, 4.581, 24.18], [3.182, 3.694, 24.764], [3.182, 3.674, 21.853], [-0.0, 1.834, 27.415], [-0.0, 1.836, 29.571], [1.603, 0.891, 30.046], [1.574, 0.777, 26.576], [-1.572, 4.61, 27.307], [-1.461, 4.681, 29.24], [-0.0, 3.717, 29.976], [0.0, 3.8, 26.667], [3.182, 1.816, 27.361], [3.182, 1.692, 29.492], [4.761, 0.891, 30.046], [4.79, 0.777, 26.576], [1.572, 4.61, 27.307], [1.461, 4.681, 29.24], [3.182, 3.719, 29.987], [3.182, 3.816, 26.698]]}, "superlattice_after_relaxing": {"cell_A": [[6.364, 0.0, 0.0], [-3.182, 5.511, 0.0], [0.0, 0.0, 31.24]], "symbols": ["In", "N", "Al", "N", "In", "N", "Al", "N", "In", "N", "Al", "N", "Al", "N", "Al", "N", "Al", "N", "In", "N", "Al", "N", "Al", "N", "In", "N", "Al", "N", "Al", "N", "Al", "N", "In", "N", "Al", "N", "In", "N", "Al", "N", "Al", "N", "In", "N", "In", "N", "Al", "N", "In", "N", "Al", "N", "Al", "N", "Al", "N", "Al", "N", "Al", "N", "Al", "N", "Al", "N", "In", "N", "Al", "N", "Al", "N", "Al", "N", "Al", "N", "In", "N", "Al", "N", "Al", "N", "In", "N", "Al", "N", "Al", "N", "Al", "N", "In", "N", "Al", "N", "Al", "N", "In", "N"], "positions_A": [[0.014, 1.863, 1.35], [0.127, 1.91, 3.523], [1.623, 0.917, 4.068], [1.717, 0.963, 0.575], [0.045, 1.812, 6.684], [-0.007, 1.812, 8.786], [1.613, 0.901, 9.196], [1.748, 0.84, 5.939], [-1.56, 4.603, 1.478], [-1.594, 4.567, 3.614], [0.006, 3.673, 4.152], [-0.015, 3.714, 0.431], [-1.583, 4.588, 6.605], [-1.611, 4.597, 8.516], [-0.018, 3.688, 9.133], [0.009, 3.796, 6.014], [3.16, 1.82, 1.337], [3.042, 1.889, 3.268], [4.727, 0.925, 4.085], [4.643, 0.98, 0.612], [3.173, 1.818, 6.674], [3.156, 1.828, 8.546], [4.723, 0.907, 9.185], [4.65, 0.831, 6.176], [1.564, 4.583, 1.431], [1.583, 4.426, 3.539], [3.164, 3.619, 4.093], [3.198, 3.539, 0.767], [1.592, 4.564, 6.672], [1.592, 4.577, 8.567], [3.179, 3.65, 9.127], [3.182, 3.637, 6.022], [0.004, 1.857, 11.788], [0.125, 1.955, 13.935], [1.602, 0.953, 14.461], [1.724, 0.968, 11.052], [-1.619, 4.584, 11.88], [-1.596, 4.599, 14.013], [0.009, 3.708, 14.561], [-0.029, 3.719, 10.945], [3.155, 1.86, 11.762], [3.043, 1.958, 13.712], [4.738, 0.962, 14.485], [4.62, 0.988, 11.072], [1.599, 4.571, 11.823], [1.588, 4.462, 13.939], [3.166, 3.692, 14.535], [3.188, 3.528, 10.991], [0.055, 1.866, 17.205], [0.01, 1.838, 19.346], [1.601, 0.891, 19.824], [1.614, 0.804, 16.311], [-0.003, 1.841, 22.234], [-0.001, 1.851, 24.127], [1.582, 0.901, 24.684], [1.59, 0.887, 21.71], [-1.564, 4.633, 17.058], [-1.454, 4.693, 18.987], [-0.002, 3.715, 19.745], [0.013, 3.824, 16.444], [-1.577, 4.581, 22.312], [-1.578, 4.576, 24.162], [0.001, 3.682, 24.746], [-0.007, 3.693, 21.645], [3.162, 1.853, 17.209], [3.179, 1.7, 19.306], [4.768, 0.886, 19.803], [4.792, 0.805, 16.561], [3.183, 1.814, 22.291], [3.182, 1.835, 24.172], [4.78, 0.899, 24.684], [4.773, 0.89, 21.696], [1.579, 4.605, 17.13], [1.466, 4.661, 19.034], [3.202, 3.733, 19.763], [3.184, 3.824, 16.46], [1.573, 4.582, 22.299], [1.576, 4.576, 24.152], [3.18, 3.693, 24.727], [3.183, 3.672, 21.865], [-0.002, 1.821, 27.35], [-0.002, 1.824, 29.482], [1.62, 0.899, 29.94], [1.572, 0.774, 26.514], [-1.578, 4.611, 27.239], [-1.473, 4.687, 29.145], [-0.003, 3.72, 29.832], [0.002, 3.796, 26.623], [3.183, 1.819, 27.271], [3.184, 1.702, 29.37], [4.743, 0.905, 29.958], [4.791, 0.77, 26.514], [1.578, 4.611, 27.248], [1.476, 4.688, 29.161], [3.189, 3.712, 29.914], [3.18, 3.819, 26.632]]}, "run_times": ["r²SCAN+rVV10 relaxation of the 32-atom cell in our DFT code, 2 runs (32 atoms): 11 to 37 s each on 16 vCPUs (AMD EPYC, Intel Xeon).", "HSE06 levels of the 32-atom cell in our DFT code, 2 runs (32 atoms): 17 to 21 s each on 16 vCPUs (AMD EPYC).", "r²SCAN+rVV10 relaxation of a random cell of 256 atoms in our DFT code, 24 runs (256 atoms): 102 to 631 s each on 32 vCPUs (AMD EPYC, Intel Xeon).", "HSE06 levels of a random cell of 256 atoms in our DFT code, 6 runs (256 atoms): 110 to 306 s each on 32 vCPUs (AMD EPYC, Intel Xeon).", "HSE06 levels of a random cell of 256 atoms in our DFT code, 6 runs (256 atoms): 15 to 17 s each on one H100.", "HSE06 levels of a random cell of 256 atoms in our DFT code, 12 runs (256 atoms): 11 to 21 s each on one H200."]}